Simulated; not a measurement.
{"formula": "W2MoTe2Se4", "space_group": "P-6m2", "property": "relaxed structure and formation energy", "method": {"name": "r²SCAN+rVV10", "program": "our DFT code", "known_error": "On layered crystals in our tests, it missed measured formation enthalpies by 0.08 eV per atom and volumes by 1.9% on average. Its competing phases and elements may have used any of our builds. Put on one zero, their energies agreed within 0.13 meV per atom in nine of ten, but about one magnetic run in fifty ended in another state."}, "notes": ["A learned potential took the relaxation's first steps, and DFT finished it. No distortion of lower symmetry was looked for, except any that an order of spins or orbitals brings, so the crystal may be unstable against one.", "The values with spin–orbit coupling rest on a further run, with no atom moved. All the others leave it out. In our tests on six compounds, our DFT code and VASP differed by 0.01 eV per atom on average in the coupling's effect on the formation energy.", "The hull is built from a list of measured and predicted phases of these elements, in the same method. Most of those were relaxed by a learned potential and then loosely by DFT, which in a few left the potential's cell as it was.", "In our tests the cohesive energies of 22 transition metals missed by 0.4 eV per atom on average, and a compound carries its elements' errors in proportion.", "A label such as Se1 counts that element's sites, in the structure's order.", "Through its 6 Se, W shares edges with 6 W. Through its 6 Te, Mo shares edges with 6 Mo.", "The formation energy is relative to bcc W, bcc Mo, trigonal Te and trigonal Se.", "Without spin–orbit coupling, a narrow gap in r²SCAN+rVV10 of a compound of Sb, Te, Hg or Tl can be too wide as well as too narrow."], "caution": "Some of these results are doubtful; see the notes after them.", "values": {"formation_energy_eV_per_atom": -0.472, "energy_above_hull_meV_per_atom": 40, "cohesive_energy_eV_per_atom": 4.76, "band_gap_eV": 0.88, "gap_is_direct": false, "least_direct_gap_eV": 0.94, "density_g_per_cm3": 8.34, "volume_Å3_per_atom": 22.88, "magnetic_order": "none", "formation_energy_with_spin_orbit_eV_per_atom": -0.452, "band_gap_with_spin_orbit_eV": 0.81, "least_direct_gap_with_spin_orbit_eV": 0.81, "dimensions_of_bonding": 2, "is_polar": false, "nearest_neighbours_Å": {"W–Se": 2.55, "Mo–Te": 2.69}, "neighbours": {"W": "6 Se at 2.55 Å and 6 W at 3.37 Å [WSe₆ trigonal prism]", "Mo": "6 Te at 2.69 Å and 6 Mo at 3.37 Å [MoTe₆ trigonal prism]", "Te": "3 Mo at 2.69 Å", "Se1": "3 W at 2.55 Å", "Se2": "3 W at 2.55 Å"}, "lowest_mixture_of_other_formulas": [{"formula": "WSe2", "space_group": "P6_3/mmc", "share_of_atoms": 0.667, "formation_energy_eV_per_atom": -0.614, "structure_is_from": "the Materials Project"}, {"formula": "MoTe2", "space_group": "P6_3/mmc", "share_of_atoms": 0.333, "formation_energy_eV_per_atom": -0.306, "structure_is_from": "the Materials Project"}], "energy_above_that_mixture_meV_per_atom": 40}, "structure": {"cell": {"a": 3.372, "c": 20.915}, "sites": [["W", "2g", 0, 0, 0.3295], ["Mo", "1c", "1/3", "2/3", 0], ["Te", "2g", 0, 0, 0.089], ["Se", "2h", "1/3", "2/3", 0.251], ["Se", "2h", "1/3", "2/3", 0.4079]], "relaxed_in": "r²SCAN+rVV10", "before_relaxation": {"source": "a calculated one from the Alexandria database", "space_group": "P-6m2", "cell": {"a": 3.393, "c": 22.432}, "sites": [["W", "2g", 0, 0, 0.3273], ["Mo", "1c", "1/3", "2/3", 0], ["Te", "2g", 0, 0, 0.0836], ["Se", "2h", "1/3", "2/3", 0.2534], ["Se", "2h", "1/3", "2/3", 0.4011]]}}, "notes_on_the_results": {"notes": ["In a separate calculation of its elastic constants at 0 K, a strain lowered the structure's energy, so it came out mechanically unstable. These values are for it undistorted.", "The strongest bonds, judged by their lengths, form layers, and the shortest contact between those is Se–Se at 3.85 Å.", "No moments survive from a start with parallel spins.", "The band gap is indirect, from L to K. The least direct gap lies at H."]}, "run_times": {"relaxation_and_ground_state": ["The learned potential PET-MAD, first guess at the structure, which DFT may not use (9 atoms): 12 s on 4 vCPUs (AMD EPYC).", "Our DFT code, r²SCAN+rVV10 single point, 2 runs (9 atoms): 15 s (128 k-points) and 16 s (49 k-points, spin-polarised) on 4 vCPUs (AMD EPYC).", "Our DFT code, r²SCAN+rVV10 relaxation, 2 runs (9 atoms): 24 s (49 k-points, 7 steps) and 25 s (98 k-points, 5 steps) on 4 vCPUs (AMD EPYC).", "Our DFT code, r²SCAN+rVV10 relaxation (9 atoms, 242 k-points, 2 steps): 10 s on 16 vCPUs (AMD EPYC).", "Our DFT code, r²SCAN+rVV10 single point with band energies (9 atoms, 162 k-points, bands at 80 k-points): 13 s on 16 vCPUs (AMD EPYC).", "Our DFT code, r²SCAN+rVV10 single point with band energies, 2 runs (9 atoms, 162 k-points): 20 s (bands at 12 k-points) and 22 s (bands at 33 k-points) on 4 vCPUs (AMD EPYC).", "Our DFT code, r²SCAN+rVV10+SOC single point with band energies (9 atoms, 128 k-points, bands at 12 k-points): 19 s on 16 vCPUs (AMD EPYC).", "Together these used 20 vCPU-minutes."]}}